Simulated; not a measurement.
{"formula": "La4Pd3Al", "space_group": "Pmm2", "property": "orbital make-up of the electronic states", "method": {"name": "r²SCAN, with Löwdin's projections of the states", "program": "our DFT code", "known_error": "In our tests on 61 crystals, our DFT code and VASP agreed within 0.05 eV on a centre and 1 point on a share nine times in ten, but another choice of orbitals often changes a share by 10 to 60% of itself, and typically moves a centre by 0.1 eV, or by 0.3 for an early metal's d and 0.7 for a metal's p."}, "notes": ["Our DFT code projects the states on free atoms' orbitals, made orthogonal by Löwdin's method, and our own script averages over energy, so counts and shares are approximate.", "A shell's centre is the mean energy of the middle 80% of its filled states, over all its element's atoms, and its marks are the means around their 10% and 90% points. Its count includes its share of the bonds, so a formally empty shell has one too.", "Energies are from the Fermi level, and states are counted down to −12 eV, or −17 for La 5d and Al 3p. A shell may have gaps between its marks, so its centre is a mean and needn't be a level. Weight in a distant band can pull a mark far out, and the centre too.", "Densities of states are of both spins, and are converged to about 5%, except beside narrow peaks and in dips. Those at the Fermi level are averaged over about 0.1 eV, so beside a steep edge they take in its tail.", "The rest of the states lies in shells that aren't named, such as most elements' outer s, or in no orbital, as between the atoms. Most metals' empty p shells aren't projected on, so their neighbours' counts and shares take in part of that weight.", "The d shell of La is wide enough to take in part of the neighbours' states, so its weight in the filled states and at the Fermi level can be too high.", "The f shell of La is empty in the free atom, so its count is mixed in from other states, and its weight in the filled states and at the Fermi level depends much on the projection."], "structure": {"cell": {"a": 4.026, "b": 4.588, "c": 11.524}, "sites": [["La", "1a", 0, 0, 0], ["La", "1b", 0, 0.5, 0.2907], ["La", "1c", 0.5, 0, 0.5141], ["La", "1d", 0.5, 0.5, 0.7727], ["Pd", "1a", 0, 0, 0.7245], ["Pd", "1b", 0, 0.5, 0.5576], ["Pd", "1c", 0.5, 0, 0.215], ["Al", "1d", 0.5, 0.5, 0.0765]], "relaxed_in": "r²SCAN", "starting_structure": "a calculated one from the Alexandria database"}, "values": {"filled_shells": {"La 5d": {"electrons_per_atom": 2.1, "centre_eV": -1.94, "lower_mark_eV": -4.2, "upper_mark_eV": -0.3}, "La 4f": {"electrons_per_atom": 0.1, "centre_eV": -1.9, "lower_mark_eV": -3.9, "upper_mark_eV": -0.2}, "Pd 4d": {"electrons_per_atom": 9.2, "centre_eV": -3.37, "lower_mark_eV": -4.1, "upper_mark_eV": -2.6}, "Al 3p": {"electrons_per_atom": 2.0, "centre_eV": -1.58, "lower_mark_eV": -3.5, "upper_mark_eV": -0.3}}, "states_at_the_fermi_level_per_eV_per_atom": 0.77, "mean_states_per_eV_per_atom_in_ranges_from_the_fermi_level": {"−1.5 to 0 eV": 0.58, "−0.3 to 0 eV": 0.58, "0 to 0.3 eV": 0.95, "0 to 1.5 eV": 1.21}, "shares_at_the_fermi_level_percent": {"La 5d": 63, "Al 3p": 9, "La 4f": 6, "Pd 4d": 5, "the rest": 16}, "states_at_the_fermi_level_per_eV_per_atom_of_its_element": {"La 5d": 0.98, "La 4f": 0.1, "Pd 4d": 0.1, "Al 3p": 0.56}}, "ground_state": {"method": "r²SCAN", "program": "our DFT code", "energy_above_hull_meV_per_atom": 46, "magnetic_order": "none"}, "notes_on_the_results": {"notes": ["Within 1.5 eV of the Fermi level the density of states, per eV and atom and averaged over about 0.1 eV, is highest (1.54) at +1.30 eV. Within 1.5 eV of the Fermi level it is lowest (0.16) at −1.45 eV."]}, "run_times": {"this_property": ["Our DFT code, r²SCAN single point with density of states (8 atoms, 216 k-points, 1,344-point k-mesh for the density of states): 42 s on 16 vCPUs (AMD EPYC)."]}}